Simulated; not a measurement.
{"formula": "Cr2ReO6", "space_group": "P4_2/mnm", "property": "Bader charges", "method": {"name": "r²SCAN+U (U = 1 eV on Cr), with Bader's analysis of the density", "program": "our DFT code", "known_error": "In our tests on over 100 crystals, our DFT code's and VASP's mean charges of an element differed by 0.01 e in the median, and by about 0.3 e at most, in perchlorates, where our DFT code's match a calculation with all the electrons."}, "notes": ["A Bader charge is not an oxidation state: in a salt it's usually smaller, and in an alloy it also counts how the atoms share the space.", "Our own script averages the atoms' charges, and gives any maximum of the density on a bond between two like atoms of a non-metal or metalloid to those atoms.", "The values leave out spin–orbit coupling.", "The remaining notes are on the crystal's structure and ground state.", "The magnetic orders were compared without spin–orbit coupling, which is strong on Re, and can change which is lowest.", "r²SCAN+U can choose the wrong magnetic order, or give one to a crystal that really has none."], "caution": "The crystal's structure or ground state is in some doubt; see the notes after the results.", "values": {"mean_charges_e": {"Cr": 1.93, "Re": 2.87, "O": -1.12}, "mean_basin_volumes_Å3": {"Cr": 7.6, "Re": 9.4, "O": 11.3}}, "structure": {"cell": {"a": 4.526, "c": 9.027}, "sites": [["Cr", "4e", 0, 0, 0.3339], ["Re", "2a", 0, 0, 0], ["O", "4f", 0.2964, 0.2964, 0], ["O", "8j", 0.3071, 0.3071, 0.3365]], "relaxed_in": "r²SCAN+U (U = 1 eV on Cr)", "starting_structure": "a measured one from the Crystallography Open Database"}, "ground_state": {"method": "r²SCAN+U", "program": "our DFT code", "energy_above_hull_meV_per_atom": 11, "magnetic_order": "ferromagnetic"}, "notes_on_the_results": {"notes": ["The remaining notes are on the crystal's structure and ground state.", "The gap depends on the magnetic order: on the k-points of the final runs in r²SCAN+U, an order with opposed spins at +6.5 meV per Cr or Re atom has a gap about 0.4 eV wider than the given order's.", "The crystal has moments on Re, which has no U, and in our tests on such compounds the gap in r²SCAN+U was typically a third of HSE06's."]}, "run_times": {"this_property": ["Our DFT code, r²SCAN+U single point with Bader charges (18 atoms, 256 k-points, spin-polarised): 19 s on 16 vCPUs (AMD EPYC)."]}}